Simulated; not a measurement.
{"formula": "Fr2BiF6", "space_group": "P-3m1", "property": "electric field gradients and quadrupole couplings", "method": {"name": "r²SCAN", "program": "dft", "known_error": "In our tests on 74 crystals, none a known magnet or with a U, 83 quadrupole couplings lay typically 10% from the measured ones, but small ones can be far off, and in four salts with nearly degenerate d orbitals Fe's Mössbauer splittings were mostly 1.6 to 3 times too large."}, "notes": ["The gradients are for atoms at rest. Vzz is the tensor's principal value of largest size. A coupling is the size of eQVzz/h, for the isotope's tabulated quadrupole moment Q (Stone, IAEA, INDC(NDS)-0833, 2021, and for Bi arXiv:2503.19488). The gradients are calculated with harder PAW data than usual, which can change the gradients at elements other than Bi by about a tenth.", "Spin–orbit coupling is left out, which can move the gradients at and beside Bi. In our tests it moved some heavy elements' by next to nothing, and Bi's in Bi₂Se₃ by over half.", "The gradients are those of the magnetic state, whose order, uneven filling of the orbitals or slight distortion can give a site a gradient or an asymmetry that the structure's symmetry forbids. Where it makes a site's atoms differ, the largest is given. An NQR line leaves out the hyperfine field of that order, which would split it.", "The remaining notes are on the crystal's structure and ground state.", "Nearly all the compounds of Fr from which the hull is built are copies of like elements' compounds, so a missing competing phase is likelier than usual.", "r²SCAN can choose the wrong magnetic order, or give one to a crystal that really has none."], "caution": "The crystal's structure or ground state is in some doubt; see the notes after the results.", "values": {"sites": {"Fr": {"Vzz_1e21_V_per_m2": -2.65, "asymmetry": 0.0}, "Bi": {"Vzz_1e21_V_per_m2": 9.02, "asymmetry": 0.0, "Vzz_axis": "along c", "isotope": "209Bi", "quadrupole_coupling_size_MHz": 92.1, "highest_NQR_line_MHz": 15.3}, "F": {"Vzz_1e21_V_per_m2": 11.4, "asymmetry": 0.05}}}, "structure": {"cell": {"a": 6.636, "c": 5.096}, "sites": [["Fr", "2d", "1/3", "2/3", 0.2974], ["Bi", "1a", 0, 0, 0], ["F", "6i", 0.1568, 0.8432, 0.7732]], "relaxed_in": "r²SCAN", "starting_structure": "a guess, made by putting other elements into another crystal's structure, with its cell estimated from like compounds, by learned potentials and a fit to DFT's volumes"}, "ground_state": {"method": "r²SCAN", "program": "dft", "energy_above_hull_meV_per_atom": 12, "magnetic_order": "ferromagnetic", "kind_of_order_is_decided_in_this_method": false}, "notes_on_the_results": {"notes": ["By Löwdin's projections, Bi's p orbital along the axis of Vzz holds 0.43 electrons, and the two across it 0.46 each on average. These counts move charge from anions to cations, so they compare only between sites with like neighbours, and to about 0.03 electron. In our tests an imbalance of under 0.2 electron followed the gradient poorly.", "The remaining notes are on the crystal's structure and ground state.", "The magnetic order is undecided, since a rougher run with opposed spins, which are slight within the atomic spheres, ended near or below parallel spins and wasn't followed up.", "In r²SCAN, a gap as narrow as this crystal's is often half the real one, or less.", "By the formula's charges, its Bi has a partly filled s shell, so in the real crystal those ions may split into two valences, and have no moments. In our tests the lowest forms of BaBiO₃, SrBiO₃ and BiO₂ had two Bi sites and no moments."]}, "run_times": {"this_property": ["r²SCAN single point with electric field gradients (9 atoms, 243 k-points, spin-polarised, 800 eV cutoff): 1.7 min on 4 vCPUs (Intel Xeon).", "r²SCAN single point (9 atoms, 243 k-points, spin-polarised): 55 s on 4 vCPUs (Intel Xeon).", "Together these used 11 vCPU-minutes."]}}